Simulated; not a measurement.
{"material": "amorphous SiO₂/largely crystalline HfO₂ with an oxide layer of 50% Tm and 50% Zr", "family": "dipole layers between amorphous silica and largely crystalline hafnia", "design": {"dopant": "Tm", "codopant": "Zr", "share": 50}, "added_cations_1e14_per_cm2": {"Tm": 3.63, "Zr": 3.63}, "method": "Learned potentials made this structure. NEP89 quenched the two films, and PET-MAD relaxed them, and then, with every mass set to 25 u, melted the middle of the stack at 5000 K, held it at 3200 K for 4.5 ps, cooled it to 1400 K in 9 ps and then to 100 K, and relaxed it. r²SCAN in our DFT code at 500 eV (PAW, Γ point, dipole correction) then relaxed it for up to 12 steps, towards 0.12 eV/Å. Atoms tagged 0 stayed where the potentials put them, and those tagged 2 moved as one body. The undoped stacks' and crystalline oxides' values were calculated beforehand in our DFT code, with the same PAW files. A threshold shift is the vacuum step of a blank, which is the same stack with a layer of HfO₂, less this stack's. The learned potential is poor for open 4f shells, so it melted Lu in place of Tm, and only the DFT relaxation tells the two apart. There Tm is trivalent, with its 4f electrons held in the core, so their levels are left out of the gap.", "check_against_measurements": "This method missed its check: for six elements, differences between mean shifts were 0.32 V off, where 0.25 was allowed and predicting no change gives 0.44. That supports a large change's direction, and not its size. The other quantities are unchecked. No measured shift was compared for Tm. No measured shift was compared for Zr.", "limits": "There is no silicon channel, gate metal or fixed charge, and the layer was put at the interface by hand. The potentials have no explicit long-range electrostatics. PET-MAD's energies favour large dipoles more than r²SCAN's do, so it probably exaggerates differences between layers. The slab's free faces can set its gap. The melt's height is fixed by an assumed volume for each oxide, which the added thickness mostly repeats.", "note": "This is one small glass. Its step scatters from glass to glass by 0.6 to 1.2 V, depending on the layer, so only the mean of many is a prediction. A state's shares are as our DFT code divides it among the atoms, and another division would give other shares.", "caution": "Some of these results are doubtful; see the notes after them.", "zero_of_the_shifts": "The blank only adds HfO₂ to HfO₂, which should shift nothing, yet its vacuum step lies 0.26 ± 0.05 V from that of the stack with no layer, for an unknown cause. So the zero of these shifts is unsure by about that much, and those from the blank were mostly more negative than the measured ones. This layer's mean shift is negative from the blank and positive from the stack with no layer, so the calculation doesn't show which way it moves a threshold.", "threshold_shift_of_all_cells_V": {"mean": -0.135, "standard_error": 0.071, "cells": 128, "mean_from_the_stack_with_no_layer": 0.13}, "r2SCAN": {"vacuum_step_hafnia_less_silica_eV": -2.576, "slab_gap_eV": 2.461, "highest_filled_state_shares": {"O": 0.92, "Si": 0.07, "Hf": 0.0, "Zr": 0.0, "Tm": 0.0}, "lowest_empty_state_shares": {"O": 0.42, "Si": 0.0, "Hf": 0.58, "Zr": 0.0, "Tm": 0.0}, "threshold_shift_V": 1.076, "largest_force_left_eV_per_angstrom": 0.069, "dopants": {"Tm": {"effective_coordination_number": 4.96, "oxygen_bond_angstrom": 2.211, "share_of_its_oxygens_on_Si": 0.45, "share_of_its_oxygens_on_Hf": 0.5}, "Zr": {"effective_coordination_number": 4.71, "oxygen_bond_angstrom": 2.06, "share_of_its_oxygens_on_Si": 0.56, "share_of_its_oxygens_on_Hf": 0.28}}, "Si_O_Si_bridges": 39, "oxygens_on_one_Si": 18, "O_O_bonds": 0}, "structure_from_the_learned_potentials": {"cell_angstrom": [10.5, 10.5, 29.0], "elements": "O Si O O O O Si O O O Si O O O Si O O Si O Si O Si O O O Si O Si Si O Si Si O O O O Si O O O O O Si O O O O O Si Si Si Si O O O O O O O O Si O O Si Si Si O O Si O Si O O Hf O Hf Hf Hf Hf O Hf O Hf Hf O O Hf O Hf O Hf O Hf O O Hf O O O Hf O Hf O O O O O O O O O O Hf O O O O O O O O O O O Hf Hf Hf O Hf O O Hf O O O O Hf O Hf O Hf O O O Zr O O O O Tm O Tm O Tm O O O Zr O Tm Zr Zr O O O O", "tags": "0101000010011010010001010111010000100011110111101101010110111110100100111122112212211212121122221111122122211221212221111222122111121211122221211111111111111111111111", "positions_angstrom": [[2.121, 7.28, 5.16], [6.419, 8.762, 9.883], [10.264, 1.556, 7.894], [8.812, 1.526, 16.475], [2.691, 8.242, 7.649], [8.355, 8.876, 6.714], [4.831, 10.38, 6.043], [0.05, 10.174, 5.934], [9.089, 0.769, 12.129], [6.27, 8.581, 8.282], [0.687, 0.964, 6.671], [5.045, 1.084, 11.791], [1.547, 2.94, 9.868], [10.127, 7.461, 5.531], [3.414, 2.937, 13.803], [0.096, 8.623, 7.946], [5.405, 4.219, 6.309], [5.457, 4.433, 9.745], [1.073, 3.748, 7.499], [0.381, 2.865, 8.654], [3.674, 9.359, 5.465], [8.326, 4.502, 9.426], [3.021, 3.514, 5.636], [0.765, 9.965, 13.359], [0.8, 4.905, 5.176], [2.916, 7.113, 14.905], [2.334, 7.078, 16.432], [9.426, 1.211, 17.969], [0.868, 6.426, 5.743], [4.196, 3.482, 10.106], [1.425, 3.586, 5.924], [3.498, 0.993, 8.266], [4.831, 1.484, 5.569], [4.603, 10.494, 7.636], [7.467, 9.902, 10.428], [6.742, 6.724, 6.552], [9.913, 8.779, 6.484], [4.023, 2.496, 7.868], [3.348, 0.715, 9.822], [2.617, 5.348, 10.773], [6.986, 6.387, 13.111], [8.209, 5.033, 11.097], [6.857, 8.356, 6.796], [6.926, 7.395, 10.6], [3.764, 1.394, 14.228], [8.585, 5.57, 8.366], [5.608, 5.253, 11.152], [1.055, 6.288, 7.362], [1.438, 6.409, 11.172], [6.951, 6.06, 11.497], [1.317, 7.613, 8.252], [2.026, 9.06, 12.91], [0.813, 2.128, 5.521], [3.02, 9.937, 12.033], [2.126, 0.716, 7.413], [8.935, 9.302, 15.115], [2.681, 3.209, 12.319], [6.137, 9.443, 5.8], [6.873, 3.64, 9.468], [1.184, 7.201, 9.79], [4.15, 10.49, 11.035], [9.545, 3.332, 9.612], [1.659, 7.686, 12.161], [5.452, 5.758, 6.923], [8.093, 10.005, 11.932], [3.242, 7.932, 6.131], [4.287, 6.706, 6.316], [4.972, 9.211, 10.47], [4.372, 2.923, 6.325], [5.309, 5.519, 8.529], [2.729, 3.72, 10.737], [0.41, 5.401, 11.942], [4.072, 1.925, 20.192], [9.049, 5.413, 16.243], [2.58, 3.354, 21.819], [4.33, 4.769, 22.305], [6.936, 2.277, 17.04], [9.645, 8.878, 19.768], [4.33, 10.016, 22.319], [6.084, 5.881, 22.025], [5.951, 5.296, 19.242], [9.579, 3.351, 21.823], [0.83, 4.766, 22.305], [2.781, 3.379, 19.578], [3.035, 2.128, 17.76], [2.58, 0.629, 22.023], [9.545, 3.68, 19.636], [4.329, 8.642, 23.79], [1.128, 6.268, 17.889], [7.826, 3.393, 23.778], [4.398, 7.427, 17.399], [2.755, 8.616, 14.313], [9.581, 2.1, 23.407], [2.579, 8.602, 21.835], [4.326, 3.397, 23.776], [0.831, 10.014, 22.319], [4.784, 3.767, 14.066], [9.864, 7.188, 16.873], [3.403, 9.374, 17.726], [5.916, 1.878, 20.018], [5.438, 7.241, 19.307], [7.832, 4.766, 22.309], [0.83, 6.2, 23.836], [9.722, 4.957, 18.157], [4.331, 0.958, 23.836], [6.077, 3.356, 21.821], [6.078, 8.604, 21.836], [0.362, 4.688, 15.903], [6.113, 0.599, 18.517], [0.831, 0.956, 23.837], [0.833, 3.395, 23.776], [0.91, 9.946, 20.166], [2.58, 7.347, 23.414], [4.271, 4.669, 20.129], [7.836, 6.2, 23.839], [9.58, 0.623, 22.028], [6.082, 0.629, 22.025], [0.893, 4.218, 20.225], [6.964, 10.134, 13.135], [7.777, 4.691, 20.142], [0.546, 7.532, 19.353], [9.581, 5.879, 22.021], [9.578, 8.6, 21.834], [4.33, 6.202, 23.834], [6.235, 9.119, 19.381], [7.829, 10.014, 22.321], [6.08, 2.104, 23.406], [9.454, 10.091, 18.049], [2.588, 8.869, 19.61], [7.841, 9.995, 20.294], [6.159, 8.699, 17.294], [2.581, 2.105, 23.405], [4.374, 9.662, 20.222], [2.579, 5.881, 22.02], [8.306, 2.049, 18.908], [4.512, 6.979, 15.28], [8.218, 8.46, 16.874], [7.83, 0.955, 23.84], [9.582, 7.347, 23.414], [0.83, 8.642, 23.79], [6.082, 7.35, 23.416], [2.91, 7.047, 18.833], [7.826, 8.641, 23.792], [0.168, 2.156, 18.44], [8.561, 7.602, 13.858], [8.891, 8.605, 12.238], [2.139, 4.536, 18.013], [6.001, 3.28, 18.562], [2.314, 5.947, 14.024], [1.37, 2.934, 16.684], [7.436, 4.074, 16.151], [5.89, 5.327, 15.007], [10.239, 2.752, 13.656], [3.673, 0.637, 16.473], [2.231, 3.406, 14.789], [7.236, 2.656, 13.208], [1.055, 0.951, 15.769], [5.896, 1.324, 13.58], [9.587, 5.942, 14.233], [8.884, 2.864, 11.998], [0.779, 4.643, 13.819], [10.19, 0.673, 14.429], [8.091, 7.929, 18.855], [5.772, 1.293, 15.824], [5.415, 5.623, 17.322], [7.571, 6.9, 15.688]]}, "structure_after_r2SCAN": {"cell_angstrom": [10.5, 10.5, 29.0], "elements": "O Si O O O O Si O O O Si O O O Si O O Si O Si O Si O O O Si O Si Si O Si Si O O O O Si O O O O O Si O O O O O Si Si Si Si O O O O O O O O Si O O Si Si Si O O Si O Si O O Hf O Hf Hf Hf Hf O Hf O Hf Hf O O Hf O Hf O Hf O Hf O O Hf O O O Hf O Hf O O O O O O O O O O Hf O O O O O O O O O O O Hf Hf Hf O Hf O O Hf O O O O Hf O Hf O Hf O O O Zr O O O O Tm O Tm O Tm O O O Zr O Tm Zr Zr O O O O", "tags": "0101000010011010010001010111010000100011110111101101010110111110100100111122112212211212121122221111122122211221212221111222122111121211122221211111111111111111111111", "positions_angstrom": [[2.121, 7.28, 5.16], [6.522, 8.838, 9.844], [10.264, 1.556, 7.894], [9.124, 1.469, 16.238], [2.691, 8.242, 7.649], [8.355, 8.876, 6.714], [4.831, 10.38, 6.043], [0.05, 10.174, 5.934], [9.337, 0.878, 11.934], [6.27, 8.581, 8.282], [0.687, 0.964, 6.671], [5.124, 1.172, 11.7], [1.56, 2.942, 9.867], [10.127, 7.461, 5.531], [3.619, 2.876, 13.661], [0.096, 8.623, 7.946], [5.405, 4.219, 6.309], [5.509, 4.432, 9.722], [1.073, 3.748, 7.499], [0.381, 2.865, 8.654], [3.674, 9.359, 5.465], [8.343, 4.479, 9.278], [3.021, 3.514, 5.636], [0.88, 9.877, 13.278], [0.8, 4.905, 5.176], [3.24, 7.029, 14.653], [2.67, 6.932, 16.179], [9.683, 1.112, 17.751], [0.868, 6.426, 5.743], [4.271, 3.467, 10.106], [1.425, 3.586, 5.924], [3.498, 0.993, 8.266], [4.831, 1.484, 5.569], [4.603, 10.494, 7.636], [7.615, 9.98, 10.288], [6.742, 6.724, 6.552], [9.913, 8.779, 6.484], [4.023, 2.496, 7.868], [3.359, 0.736, 9.822], [2.708, 5.351, 10.663], [7.241, 6.381, 12.972], [8.321, 5.113, 10.893], [6.857, 8.356, 6.796], [7.027, 7.468, 10.549], [3.96, 1.346, 14.098], [8.622, 5.421, 8.116], [5.722, 5.28, 11.11], [1.055, 6.288, 7.362], [1.494, 6.354, 11.096], [7.081, 6.097, 11.361], [1.317, 7.613, 8.252], [2.139, 8.998, 12.811], [0.813, 2.128, 5.521], [3.109, 9.9, 11.947], [2.126, 0.716, 7.413], [9.138, 9.258, 14.921], [2.743, 3.227, 12.266], [6.137, 9.443, 5.8], [6.901, 3.63, 9.411], [1.164, 7.19, 9.776], [4.233, 10.538, 10.998], [9.57, 3.337, 9.578], [1.671, 7.618, 12.119], [5.452, 5.758, 6.923], [8.31, 10.131, 11.761], [3.242, 7.932, 6.131], [4.287, 6.706, 6.316], [5.104, 9.289, 10.47], [4.372, 2.923, 6.325], [5.309, 5.519, 8.529], [2.786, 3.72, 10.665], [0.51, 5.253, 11.81], [4.427, 1.859, 19.976], [9.362, 5.408, 16.011], [2.886, 3.273, 21.552], [4.636, 4.688, 22.038], [7.259, 2.295, 16.771], [9.945, 8.758, 19.502], [4.636, 9.935, 22.052], [6.391, 5.8, 21.758], [6.257, 5.226, 18.971], [9.885, 3.27, 21.556], [1.136, 4.685, 22.038], [3.108, 3.29, 19.347], [3.28, 2.027, 17.575], [2.886, 0.548, 21.756], [9.849, 3.586, 19.393], [4.635, 8.561, 23.524], [1.454, 6.166, 17.629], [8.132, 3.312, 23.511], [4.7, 7.346, 17.141], [2.968, 8.543, 14.15], [9.887, 2.019, 23.14], [2.885, 8.521, 21.568], [4.633, 3.316, 23.509], [1.137, 9.933, 22.052], [5.043, 3.645, 13.803], [10.128, 7.146, 16.715], [3.672, 9.274, 17.482], [6.264, 1.797, 19.751], [5.722, 7.154, 19.038], [8.138, 4.685, 22.042], [1.136, 6.119, 23.569], [10.02, 4.814, 17.893], [4.637, 0.876, 23.569], [6.383, 3.275, 21.554], [6.384, 8.523, 21.569], [0.754, 4.781, 15.76], [6.366, 0.494, 18.274], [1.137, 0.875, 23.57], [1.139, 3.314, 23.509], [1.187, 9.861, 19.905], [2.887, 7.266, 23.148], [4.587, 4.604, 19.872], [8.142, 6.119, 23.572], [9.886, 0.542, 21.761], [6.388, 0.548, 21.758], [1.19, 4.148, 19.97], [7.209, 10.333, 12.968], [8.078, 4.606, 19.882], [0.862, 7.434, 19.118], [9.888, 5.798, 21.754], [9.884, 8.519, 21.567], [4.636, 6.12, 23.568], [6.513, 9.043, 19.143], [8.135, 9.933, 22.054], [6.387, 2.023, 23.139], [9.705, 9.998, 17.802], [2.862, 8.767, 19.344], [8.133, 9.934, 20.036], [6.421, 8.635, 17.039], [2.887, 2.024, 23.138], [4.653, 9.56, 19.968], [2.885, 5.8, 21.753], [8.547, 1.972, 18.646], [4.839, 6.94, 15.008], [8.459, 8.395, 16.647], [8.137, 0.874, 23.574], [9.888, 7.266, 23.148], [1.137, 8.561, 23.524], [6.388, 7.268, 23.149], [3.218, 6.954, 18.58], [8.132, 8.56, 23.525], [0.425, 2.023, 18.266], [8.851, 7.6, 13.631], [9.061, 8.7, 12.066], [2.472, 4.452, 17.809], [6.287, 3.215, 18.296], [2.693, 5.868, 13.728], [1.6, 2.887, 16.536], [7.757, 4.044, 15.893], [6.208, 5.262, 14.735], [10.509, 2.764, 13.618], [3.973, 0.574, 16.265], [2.552, 3.412, 14.727], [7.519, 2.822, 13.048], [1.298, 0.918, 15.594], [6.134, 1.499, 13.39], [9.916, 5.945, 14.055], [9.212, 3.009, 11.878], [1.11, 4.606, 13.692], [10.388, 0.688, 14.31], [8.339, 7.843, 18.637], [6.058, 1.343, 15.592], [5.724, 5.543, 17.044], [7.865, 6.834, 15.466]]}, "notes_on_the_results": {"known_limit": "Where our DFT code holds a lanthanide's 4f shell in the core, it uses pslibrary's PAW files with an added f projector. That projector was set by agreement with VASP, so a repeat in VASP isn't wholly independent. "}, "run_times": ["melt and quench of 2 cells with the learned potential PET-MAD, 64 runs (166 atoms): 2,627 to 6,850 s each on 4 vCPUs (AMD EPYC, Intel Xeon).", "r²SCAN relaxation in our DFT code, 128 runs (166 atoms): 137 to 1,995 s each on 16 vCPUs (AMD EPYC, Intel Xeon).", "HSE06 single point in our DFT code, 4 runs (166 atoms): 693 to 1,357 s each on 16 vCPUs (AMD EPYC, Intel Xeon)."]}